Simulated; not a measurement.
{"formula": "Co2Ge3S3", "space_group": "R-3", "property": "point defect", "of": {"defect": "interstitial H"}, "method": {"name": "r²SCAN supercell at one k-point, searched from several starting structures in PBEsol, corrected for its size, and set against HSE06's band edges", "program": "VASP 6.6.1, with our DFT code for the band edges and the permittivity, and pydefect 0.10.1 for the correction", "known_error": "Hydrogen's levels were 0.07 eV from measured ones on average in eight semiconductors; formation energies were 0.5 eV off for Schottky and Frenkel pairs, nearly all in halides, and a like calculation of neutral oxygen vacancies was 0.8 eV off."}, "notes": ["H₂ is taken as no richer than at 1000 K and 1 bar, and all else is at 0 K. Steam and hydrogen's other gaseous compounds are counted only as solids at 0 K, so in a crystal that hydrogen reduces easily the true formation energy is higher.", "Only its likeliest places were calculated, so a lower one may have been missed. Only the nearest neighbours are listed, so longer bonds may be left out. HSE06 may make the gap of a non-magnetic compound of Co far too wide, as it does pyrite's by over 1 eV, so levels may lie nearer one edge or both than is given. The edges' error also passes into the formation energies of charged states, and of those with a shallow or localised carrier."], "values": {"host_band_gap_eV": 1.19, "stable_charges": [1, -1], "transition_levels": [{"charges": "+1/-1", "above_valence_band_eV": 0.24, "below_conduction_band_eV": 0.95}], "formation_energy_with_fermi_level_at_valence_band_top_eV": {"+1": 1.13, "-1": 1.61}, "formation_energy_with_fermi_level_in_mid_gap_eV": 1.01, "growth_for_these_energies": {"favours_the_defect": "most", "chemical_potentials_from_elements_at_0_K_eV": {"H": -0.71}, "in_equilibrium_with": ["H₂ gas at 1000 K and 1 bar"]}}, "structure": {"cell": {"a": 11.304, "c": 13.877}, "sites": [["Co", "6c", 0, 0, 0.2447], ["Co", "18f", 0.0004, 0.4981, 0.7563], ["Ge", "18f", 0.0109, 0.8376, 0.3396], ["Ge", "18f", 0.0602, 0.4557, 0.6057], ["S", "18f", 0.0189, 0.8381, 0.8345], ["S", "18f", 0.0538, 0.4529, 0.1002]], "relaxed_in": "r²SCAN", "starting_structure": "a calculated one from the Materials Project"}, "ground_state": {"method": "r²SCAN", "program": "our DFT code", "energy_above_hull_meV_per_atom": 0, "magnetic_order": "none"}, "notes_on_the_results": {"notes": ["Charges from +1 to −1 were calculated, in a supercell of 64 atoms whose images lie 11.3 Å apart. There, at one mean-value k-point, away from Γ, VASP relaxed 14 defect structures with PBEsol, and then, with r²SCAN, the best at each charge that the defect held. A relaxation stops, often at its first step in the second functional, once it is predicted to gain under 4 meV more in the first or 8 meV in the second, and that gain is counted. One that runs out of steps may have up to 50 meV left. The size correction (after Kumagai and Oba) uses a static permittivity of 22.", "Aligned by the mean electrostatic potential, HSE06's valence-band top lies 0.14 eV below r²SCAN's, and its conduction-band bottom 0.33 eV above r²SCAN's, whose gap is 0.72 eV with the supercell's settings. Unless it is said below, a deep level stays put while those edges move, so its depth changes by that edge's shift.", "The level (+1/−1) takes more than one electron at once (negative U), and there the charge 0 lies 0.23 eV higher by a hydrogen-like estimate.", "At a charge of +1, it has 1 Co at 1.48 Å. At a charge of −1, it has 1 Ge at 1.60 Å, and one Ge atom has moved 0.8 Å towards it.", "The remaining notes are on the crystal's structure and ground state.", "At its size, the gap in r²SCAN is typically 20 to 40% too narrow, by our tests, and can be under half the real one."]}, "run_times": {"this_property": ["Our DFT code, r²SCAN single point (32 atoms, 3×3×3 k-mesh): 19 s on 4 vCPUs (Intel Xeon 6975P-C).", "Our DFT code, HSE06 single point with band energies (32 atoms, 32 k-points, bands at 1 k-point): 2.2 min on 32 vCPUs (AMD EPYC).", "Our DFT code, HSE06 single point (32 atoms, 32 k-points): 4.6 min on 16 vCPUs (AMD EPYC).", "Our DFT code, r²SCAN single point with band energies (32 atoms, 54 k-points, bands at 4 k-points): 10 s on 16 vCPUs (AMD EPYC).", "Our DFT code, r²SCAN DFPT Γ-point phonons, permittivity and Born charges with their ground state (32 atoms, 54 k-points, further k-points of its own for the field's response): 10 s on one H100 GPU.", "pydefect, finite-size charge corrections, 14 runs: 2 s each on 4 vCPUs (AMD EPYC), summing to 28 s.", "Its runs, timed or not, include those on the perfect crystal, and any on an element, but not those behind its hull of competing phases."]}}